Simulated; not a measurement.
{"formula": "LaThTaN4", "space_group": "I4mm", "property": "spin–orbit splittings at the band edges", "method": {"name": "r²SCAN with spin–orbit coupling", "program": "dft", "known_error": "In our tests on 11 semiconductors with no atom heavier than tellurium, r²SCAN's split-off energies were typically 5% under the measured ones (in Carrier and Wei, arXiv:cond-mat/0403409), while its gaps are usually too narrow, and its spin splittings have had only one test against measurement (Sakano et al., arXiv:1205.3005)."}, "notes": ["The bands, and so the gap, were made self-consistent with spin–orbit coupling, with no atom moved.", "Coordinates of k are in the reciprocal axes of the conventional cell."], "caution": "Some of these results are doubtful; see the notes after them.", "structure": {"cell": {"a": 4.005, "c": 12.818}, "sites": [["La", "2a", 0, 0, 0], ["Th", "2a", 0, 0, 0.2902], ["Ta", "2a", 0, 0, 0.6419], ["N", "2a", 0, 0, 0.4827], ["N", "2a", 0, 0, 0.8244], ["N", "4b", 0, 0.5, 0.1633]], "relaxed_in": "r²SCAN", "starting_structure": "a calculated one from the Alexandria database"}, "values": {"r²SCAN_gap_without_the_coupling_eV": 0.45, "r²SCAN_gap_with_the_coupling_eV": 0.44, "valence_top_at": "near k = (0.15, 0.15, 0)", "conduction_bottom_at": "Γ", "valence_spin_splitting_meV": 16, "conduction_spin_splitting_meV": 0, "conduction_spin_splitting_coefficient_α_eV_Å": 0.24}, "ground_state": {"method": "r²SCAN", "program": "dft", "energy_above_hull_meV_per_atom": 11, "magnetic_order": "none"}, "notes_on_the_results": {"notes": ["r²SCAN's gap with the coupling, 0.44 eV, is well under HSE06's with spin–orbit coupling, 0.97, which can make the spin splittings many times too large.", "Without the coupling, neither edge is a threefold level that lies clear of the other bands, so no split-off energy is given.", "Spins at the valence edge: the band's two branches lie 16 meV apart. The edge is a valley away from the k-points at which time reversal makes them meet, so it has no linear coefficient. Of such points the band comes nearest to the edge at the zone-boundary point k = (0, 0, 1), 32 meV lower, near which its branches part by 2αk, with α of 0.23 eV Å across [0 0 1] and next to nothing along it.", "Spins at the conduction edge: the band's two branches lie within 1 meV of each other. Near Γ they part by 2αk, with a linear coefficient α of 0.24 eV Å across [0 0 1] and next to nothing along it. The spins circle round the point at right angles to k, in Rashba's pattern. Their component along any one axis makes up at most 50% of their squared length, with each direction of k weighted by its splitting squared. Rashba's pattern makes up 100% of the spins' squared length, with the same weights.", "The remaining notes are on the crystal's structure and ground state.", "In r²SCAN, a gap as narrow as this crystal's is often half the real one, or less."]}, "run_times": {"this_property": ["r²SCAN+SOC single point with band energies (7 atoms, 147 k-points, with a search for the band edges over many further k-points): 23 s on 16 vCPUs (Intel Xeon)."]}}